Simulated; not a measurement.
{"formula": "Ru5AlSi4", "space_group": "P4/mmm", "property": "electric field gradients and quadrupole couplings", "method": {"name": "r²SCAN", "program": "dft", "known_error": "In our tests on 74 crystals, 83 quadrupole couplings of various elements lay typically 10% from the measured ones, and within 25% four times in five, though small ones can be far off."}, "notes": ["The gradients are for atoms at rest. Vzz is the tensor's principal value of largest size. A coupling is the size of eQVzz/h, for the isotope's tabulated quadrupole moment Q (Stone, IAEA, INDC(NDS)-0833, 2021). A site's number counts its element's sites in the structure's order."], "structure": {"cell": {"a": 2.921, "c": 14.647}, "sites": [["Ru", "1a", 0, 0, 0], ["Ru", "2g", 0, 0, 0.1971], ["Ru", "2g", 0, 0, 0.3928], ["Al", "1d", 0.5, 0.5, 0.5], ["Si", "2h", 0.5, 0.5, 0.1003], ["Si", "2h", 0.5, 0.5, 0.3022]], "relaxed_in": "r²SCAN", "starting_structure": "a calculated one from the Open Quantum Materials Database"}, "values": {"sites": {"Ru1": {"Vzz_1e21_V_per_m2": -1.25, "asymmetry": 0.0, "isotope": "101Ru", "quadrupole_coupling_size_MHz": 13.9, "highest_NQR_line_MHz": 4.17}, "Ru2": {"Vzz_1e21_V_per_m2": -1.5, "asymmetry": 0.0, "isotope": "101Ru", "quadrupole_coupling_size_MHz": 16.7, "highest_NQR_line_MHz": 5.01}, "Ru3": {"Vzz_1e21_V_per_m2": 2.53, "asymmetry": 0.0, "isotope": "101Ru", "quadrupole_coupling_size_MHz": 28.2, "highest_NQR_line_MHz": 8.45}, "Al": {"Vzz_1e21_V_per_m2": 0.56, "asymmetry": 0.0, "Vzz_axis": "along c (towards a neighbouring Si)", "isotope": "27Al", "quadrupole_coupling_size_MHz": 2.0, "highest_NQR_line_MHz": 0.6}, "Si1": {"Vzz_1e21_V_per_m2": 0.11, "asymmetry": 0.0}, "Si2": {"Vzz_1e21_V_per_m2": -0.24, "asymmetry": 0.0}}}, "ground_state": {"method": "r²SCAN", "program": "dft", "energy_above_hull_meV_per_atom": 4, "magnetic_order": "none"}, "notes_on_the_results": {"notes": ["By Löwdin's projections, Al's p orbital along the axis of Vzz holds 0.70 electrons, and the two across it 0.73 each on average. These counts move charge from anions to cations, so they compare only between sites with like neighbours, and to about 0.03 electron. In our tests an imbalance of under 0.2 electron followed the gradient poorly.", "At Ru1, Ru2, Ru3, Si1 and Si2, a coarser mesh of k-points may change the gradient by up to a quarter, or by 0.04 × 10²¹ V/m² where it is small."]}, "run_times": {"this_property": ["r²SCAN single point with electric field gradients (10 atoms, 3,136 k-points): 18 s on 16 vCPUs (AMD EPYC).", "r²SCAN single point with electric field gradients (10 atoms, 1,452 k-points): 24 s on 4 vCPUs (AMD EPYC).", "r²SCAN single point (10 atoms, 864 k-points): 22 s on 4 vCPUs (AMD EPYC).", "Together these used 7.9 vCPU-minutes."]}}